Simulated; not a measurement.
{"property": "local vibrational modes of a defect", "host": "germanium", "formula": "Ge", "defect": "N on a site of Ge paired with Si on a site of Ge", "symbol": "N_Ge–Si_Ge", "charge": "-1", "space_group_of_the_host": "Fd-3m", "series": ["Local modes of N on a site of Ge paired with another defect, in germanium", "Local modes of N_Ge–Si_Ge in germanium, by charge", "Local modes of N_Ge–Si_Ge(-1) across hosts"], "method": "Every value is calculated by DFT, and not measured, in the plane-wave PAW program VASP 6.6.1, and is in the meta-GGA r²SCAN unless it's under another method's name. The cell has 64 sites, on the measured lattice (at 298 K, doi:10.1107/S0021889875010965), with a shifted 2×2×2 k-mesh, a cutoff of 500 eV and the PAW files Ge_d, N_GW_new and Si. Its charge has a uniform background, and its forces no correction for that. Each run began with a rough one in PBEsol, from neutral atoms, whose mismatch in charge can set off a BRMIX warning there. The form and spin that it starts from were the lowest at this charge in HSE06, in a search of many sites, shapes and spins in our DFT code, on an earlier build, in which this charge is stable for some Fermi levels. That leaves out states whose carrier spreads into the host's bands. Such a search misses a lower form in about 4% of cases. r²SCAN relaxed that start, and moved each light atom (Si#2 and N#1) by ±0.02 Å along three axes. The other force constants began as the perfect supercell's in r²SCAN, with guessed springs for new bonds. Those that a local mode needs were then calculated, by further moves along it, until at least 95% of it lay along calculated moves. That analysis is by our own code. To compare methods, r²SCAN, the screened hybrid HSE06 and the GGAs PBEsol and RPBE were each set to relax the defect in a cell of 64 sites with one k-point, and to move it there along the highest of those modes, up to three (only the highest of a degenerate set), allowing for a small change in their shape. All keep that one lattice. Each method's own would change its values. There is no dispersion term, spin–orbit coupling, temperature or zero-point expansion of the lattice.", "lab_check": "For modes of heavier atoms, r²SCAN passed a check against 45 measured lines in semiconductors, with none in an oxide. It found no mode for one. Its harmonic values of the rest were 2.0% off on average and 9% at worst, and its changes between defects in one host were 8% off, with the right sign in 269 of the 270 that were over 3%. HSE06 was about 2% off, and PBEsol and RPBE 3 to 4% too low. Over both H and heavier atoms, 45 isotope shifts were 4.6% off. Most of the measured lines were read in abstracts, reviews and tables, and no mode in a gap of the host's bands was among them.", "known_error": "No larger cell was tried in this host. In silicon, a cell of this size with this k-mesh mostly gave wavenumbers up to 3% lower than one of 216 sites, and another structure for H beside Pt or Ag. Harder PAW files at 950 eV changed 115 defects' modes by 0.5% on average and 7% at most. Moving every atom changed three defects' by at most 0.2%. A mode near a band's edge can count as local in one cell and not in another, and one can be missed if it's weakly localised, above all in a gap, or if it lies mostly on a displaced neighbour. Under 1,000 cm⁻¹ HSE06's values, which come from its forces, are now and then rough. ", "definitions": "A local mode here lies outside the perfect crystal's phonon bands (over 1% above their top, or in a gap and 2.5% clear of them), and has at least 30% of its kinetic energy on the light atoms and their neighbours. The defect's other atoms may have modes of their own, which are given apart, and only where they were calculated and lie over 2% above the bands. The point group is that of the atoms within about 3 Å of the defect, to 0.05 Å. Modes that it makes degenerate are given as one, at their mean, since the cell's shape and its k-points can split them, and can lower the point group too. Wavenumbers are harmonic unless they're called anharmonic, and are for each element's commonest isotope. Whether a mode shows in infrared absorption or Raman scattering isn't calculated. A light atom's force constants and own wavenumbers are with every other atom held, along its three principal axes, and aren't lines of a spectrum. Its quartiles are those of the wavenumbers among which its kinetic energy along that axis is shared once all atoms move. Inside the host's bands these are rough, since they rest mostly on the perfect crystal's force constants, and are no sharp lines. A small v is a vacancy.", "notes": ["PBEsol has no values, as by our test it relaxed to another structure, or put the unpaired electrons elsewhere.", "RPBE has no values, as by our test it relaxed to another structure, or put the unpaired electrons elsewhere."], "structure_in_r²SCAN": {"shape": "One N lies 0.84 Å from a 4-fold site of Ge, with 1 Si at 1.78 Å and 2 Ge at 1.98 Å. One Si lies 0.46 Å from a 4-fold site of Ge, with 1 N at 1.78 Å and 3 Ge at 2.40 to 2.51 Å. Those two atoms are 1.78 Å apart.", "point_group": "Cs", "atoms_Å": {"N#1": "0.000 0.000 0.000", "Si#2": "0.765 1.411 0.765", "Ge#3": "0.799 -0.873 -1.591", "Ge#4": "-1.592 -0.874 0.800", "Ge#5": "2.298 0.393 2.299", "Ge#6": "-0.496 3.068 2.164", "Ge#7": "2.163 3.068 -0.495"}, "largest_force_left_eV/Å": 0.008}, "electrons_in_r²SCAN": {"net_spin_μB": 0, "least_gap_within_one_spin_at_the_k_point_eV": 0.41, "energies_of_other_net_spins_above_it_unrelaxed_with_64_sites_and_one_k_point_eV": {"2 μB": 0.67}}, "top_of_the_host's_phonon_bands_in_r²SCAN": "297 cm⁻¹, from the force constants of a perfect cell of 216 sites.", "local_modes": [{"r²SCAN_wavenumber_cm⁻¹": 701, "degeneracy": 1, "lies": "136% above the host's phonon bands", "motion": "It's shared by N#1 and Si#2.", "shares_of_its_kinetic_energy": {"N#1": 0.75, "Si#2": 0.24}, "moves_for_a_longest_of_1": {"N#1": "-0.43 -0.79 -0.43", "Si#2": "0.18 0.30 0.18"}, "changes_of_bonds_with_those_moves": {"N#1–Si#2": 1.4, "Si#2–Ge#5": -0.11, "Si#2–Ge#7": -0.22, "Si#2–Ge#6": -0.22, "N#1–Ge#3": -0.54, "N#1–Ge#4": -0.54}, "direction_of_N#1's_move": "17° from a ⟨111⟩ direction", "isotopes_in_r²SCAN": [{"change": "³⁰Si in place of ²⁸Si at Si#2", "wavenumber_cm⁻¹": 695, "shift_cm⁻¹": -5.6}, {"change": "¹⁵N in place of ¹⁴N at N#1", "wavenumber_cm⁻¹": 683, "shift_cm⁻¹": -17.7}], "by_method_with_64_sites_and_one_k_point_cm⁻¹": {"r²SCAN": 714, "HSE06": 728}, "methods'_range_as_%_of_their_mean": 1.9}, {"r²SCAN_wavenumber_cm⁻¹": 506, "degeneracy": 1, "lies": "70% above the host's phonon bands", "shares_of_its_kinetic_energy": {"N#1": 0.87, "Si#2": 0.07, "Ge#3": 0.03, "Ge#4": 0.03}, "moves_for_a_longest_of_1": {"N#1": "0.71 0.00 -0.71", "Si#2": "-0.14 0.00 0.14", "Ge#3": "-0.05 0.02 0.06", "Ge#4": "-0.06 -0.02 0.05"}, "changes_of_bonds_with_those_moves": {"Si#2–Ge#7": 0.16, "Si#2–Ge#6": -0.16, "N#1–Ge#3": -0.93, "N#1–Ge#4": 0.93}, "direction_of_N#1's_move": "0° from a ⟨110⟩ direction", "isotopes_in_r²SCAN": [{"change": "³⁰Si in place of ²⁸Si at Si#2", "wavenumber_cm⁻¹": 505, "shift_cm⁻¹": -1.1}, {"change": "¹⁵N in place of ¹⁴N at N#1", "wavenumber_cm⁻¹": 491, "shift_cm⁻¹": -14.8}], "by_method_with_64_sites_and_one_k_point_cm⁻¹": {"r²SCAN": 493, "HSE06": 520}, "methods'_range_as_%_of_their_mean": 5.5}, {"r²SCAN_wavenumber_cm⁻¹": 374, "degeneracy": 1, "lies": "26% above the host's phonon bands", "motion": "It mainly stretches Ge#5–Si#2.", "shares_of_its_kinetic_energy": {"Si#2": 0.77, "Ge#5": 0.18}, "moves_for_a_longest_of_1": {"N#1": "0.08 -0.14 0.08", "Si#2": "-0.56 0.61 -0.56", "Ge#5": "0.19 -0.12 0.19", "Ge#6": "0.06 -0.06 0.00", "Ge#7": "0.00 -0.06 0.06"}, "changes_of_bonds_with_those_moves": {"Si#2–Ge#5": 1.27, "Si#2–Ge#7": -0.44, "Si#2–Ge#6": -0.44}, "direction_of_Si#2's_move": "3° from a ⟨111⟩ direction", "isotopes_in_r²SCAN": [{"change": "³⁰Si in place of ²⁸Si at Si#2", "wavenumber_cm⁻¹": 364, "shift_cm⁻¹": -9.7}], "by_method_with_64_sites_and_one_k_point_cm⁻¹": {"r²SCAN": 382, "HSE06": 388}, "methods'_range_as_%_of_their_mean": 1.8}, {"r²SCAN_wavenumber_cm⁻¹": 335, "degeneracy": 1, "lies": "13% above the host's phonon bands", "shares_of_its_kinetic_energy": {"Si#2": 0.54, "N#1": 0.15, "Ge#3": 0.1, "Ge#4": 0.09, "Ge#6": 0.04, "Ge#7": 0.03, "Ge#5": 0.02}, "moves_for_a_longest_of_1": {"N#1": "-0.28 -0.62 -0.30", "Si#2": "-0.36 -0.82 -0.44", "Ge#3": "-0.03 0.17 0.19", "Ge#4": "0.18 0.17 -0.02", "Ge#5": "0.08 0.03 0.08", "Ge#6": "-0.03 0.13 0.09", "Ge#7": "0.07 0.12 -0.01"}, "changes_of_bonds_with_those_moves": {"N#1–Si#2": -0.26, "Si#2–Ge#5": 0.25, "Si#2–Ge#7": 0.64, "Si#2–Ge#6": 0.76, "N#1–Ge#3": -0.64, "N#1–Ge#4": -0.6}, "direction_of_Si#2's_move": "21° from a ⟨111⟩ direction", "isotopes_in_r²SCAN": [{"change": "³⁰Si in place of ²⁸Si at Si#2", "wavenumber_cm⁻¹": 329, "shift_cm⁻¹": -6.2}, {"change": "¹⁵N in place of ¹⁴N at N#1", "wavenumber_cm⁻¹": 333, "shift_cm⁻¹": -1.8}]}, {"r²SCAN_wavenumber_cm⁻¹": 333, "degeneracy": 1, "lies": "12% above the host's phonon bands", "motion": "Si#2 moves to and fro between Ge#7 and Ge#6, lengthening one distance as it shortens the other: an asymmetric stretch.", "shares_of_its_kinetic_energy": {"Si#2": 0.73, "Ge#7": 0.08, "Ge#6": 0.07, "N#1": 0.04, "Ge#4": 0.02}, "moves_for_a_longest_of_1": {"N#1": "-0.26 -0.03 0.23", "Si#2": "-0.73 -0.04 0.69", "Ge#3": "0.04 -0.04 -0.06", "Ge#4": "0.08 0.06 -0.04", "Ge#5": "0.04 0.00 -0.04", "Ge#6": "0.13 -0.08 -0.11", "Ge#7": "0.12 0.09 -0.13"}, "changes_of_bonds_with_those_moves": {"Si#2–Ge#7": 0.97, "Si#2–Ge#6": -0.9, "N#1–Ge#3": 0.36, "N#1–Ge#4": -0.42}, "direction_of_Si#2's_move": "3° from a ⟨110⟩ direction", "isotopes_in_r²SCAN": [{"change": "³⁰Si in place of ²⁸Si at Si#2", "wavenumber_cm⁻¹": 325, "shift_cm⁻¹": -8.2}, {"change": "¹⁵N in place of ¹⁴N at N#1", "wavenumber_cm⁻¹": 333, "shift_cm⁻¹": -0.6}]}], "light_atoms_in_r²SCAN": [{"atom": "Si#2", "neighbours_Å": {"N#1": 1.778, "Ge#5": 2.396, "Ge#7": 2.508, "Ge#6": 2.508}, "principal_axes": [{"axis": "-0.45 -0.77 -0.45", "force_constant_eV/Å²": 19.0, "own_wavenumber_cm⁻¹": 429, "quartiles_cm⁻¹": [340, 340, 340]}, {"axis": "0.54 -0.64 0.55", "force_constant_eV/Å²": 11.7, "own_wavenumber_cm⁻¹": 337, "quartiles_cm⁻¹": [370, 370, 370]}, {"axis": "-0.71 0.00 0.70", "force_constant_eV/Å²": 10.7, "own_wavenumber_cm⁻¹": 323, "quartiles_cm⁻¹": [330, 330, 330]}]}, {"atom": "N#1", "neighbours_Å": {"Si#2": 1.778, "Ge#3": 1.983, "Ge#4": 1.984}, "principal_axes": [{"axis": "0.43 0.79 0.43", "force_constant_eV/Å²": 20.1, "own_wavenumber_cm⁻¹": 624, "quartiles_cm⁻¹": [700, 700, 700]}, {"axis": "0.71 0.00 -0.71", "force_constant_eV/Å²": 11.8, "own_wavenumber_cm⁻¹": 479, "quartiles_cm⁻¹": [510, 510, 510]}, {"axis": "0.56 -0.61 0.56", "force_constant_eV/Å²": 2.75, "own_wavenumber_cm⁻¹": 231, "quartiles_cm⁻¹": [220, 230, 240]}]}], "bonds_by_method_with_64_sites_and_one_k_point_Å": {"N#1–Si#2": {"r²SCAN": 1.772, "HSE06": 1.772}}, "host_crystal": {"primitive_cell_Å": ["0.0000 2.8289 -2.8289", "-2.8285 -2.8288 0.0000", "0.0000 2.8289 2.8289"], "supercell_matrices": {"64 sites": [[2, 4, 2], [2, 0, 2], [2, 0, -2]]}}, "run_times": ["r²SCAN relaxation, force constants and local modes, in VASP, in the small cell, on a 2×2×2 k-mesh (64 atoms): 5,557 s on 32 vCPUs (AMD EPYC).", "r²SCAN relaxation and displacements, in VASP, in the small cell (64 atoms): 2,369 s on 16 vCPUs (Intel Xeon).", "HSE06 relaxation and displacements, in VASP, in the small cell (64 atoms): 4,047 s on 32 vCPUs (Intel Xeon).", "PBEsol relaxation and displacements, in VASP, in the small cell (64 atoms): 2,241 s on 16 vCPUs (Intel Xeon).", "RPBE relaxation and displacements, in VASP, in the small cell (64 atoms): 2,130 s on 16 vCPUs (AMD EPYC).", "r²SCAN single point at another spin, in VASP, in the small cell (64 atoms): 143 s on 32 vCPUs (AMD EPYC)."]}